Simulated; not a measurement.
{"material": "amorphous Hf₀.₈Er₀.₂O₁.₉ on InP", "family": "amorphous insulators on silicon, germanium and other cubic channels", "design": {"channel": "InP", "host": "Hf", "guest": "Er", "share": 0.2, "nitrogen": 0}, "what": "one periodic stack of amorphous Hf₀.₈Er₀.₂O₁.₉ and InP(001), with two interfaces", "formula": "Er10Hf40In48O107P40", "method": "A stack is periodic, with two abrupt interfaces on InP(001), and has no native oxide, interlayer, hydrogen or fixed charge. Both of the channel's faces end in In. The insulator has just enough extra anions to take the electrons of the faces' cut bonds. The insulator was melted and quenched between the faces by the learned potential PET-MAD, with every mass set to 25 u, under restraints that keep the channel whole, its back bonds free of anions, the anions apart and the film unpolarised. Then r²SCAN relaxed it for up to about eight steps at one k-point, with the channel's inner planes held, and lined up the two sides by the potentials at their atoms. The insulator's edges are medians over 6 cells of the glass alone, which PET-MAD quenched and r²SCAN relaxed. They are from PBE0 with 1/ε∞ of exact exchange, in one snapshot of PET-MAD's zero-point and 300 K vibrations. The channel's edges are HSE06's at r²SCAN's lattice, with the valence edge raised as spin–orbit coupling raises r²SCAN's. The code is our DFT code, but for the channel's lattice and spin–orbit shift and the glass's ε∞, which are VASP's.", "check_against_measurements": {"summary": "This method failed its check, against internal photoemission from one group on 12 channels and photoemission from seven groups on silicon. Between channels, a change in the insulator's conduction edge over the channel's valence edge was 0.68 eV off (root mean square), where 0.5 was allowed and predicting no change gives 0.70. A change of insulator was 0.69 eV off for electrons, against 0.64, and 0.87 for holes, against 0.92. Without silica, both were about twice as far off as predicting no change. Against internal photoemission, the conduction edges of insulators other than silica lay 0.5 eV too low on silicon, on average, and 0.5 eV too high on germanium. Barriers for holes were 0.7 eV too high on average, and Al₂O₃'s and HfO₂'s on silicon 0.9 to 2.3 eV too high. Nine of the alloy channels weren't compared, SiGe among them. The channel's gap, which the barrier for electrons subtracts, is unchecked, as are the density, the permittivity and the bonds.", "properties": {}}, "known_limit": "Where our DFT code holds a lanthanide's 4f shell in the core, it uses pslibrary's PAW files with an added f projector. That projector was set by agreement with VASP, so a repeat in VASP isn't wholly independent.", "caveats": ["The potential feels no long-range field, and it sets where the ions near the interface end up, and so the interface's dipole. Melting eight pairs again in r²SCAN moved their mean barriers by up to 0.7 eV, and the standard errors leave that out.", "A stack has a gap if r²SCAN gives it over 0.3 eV at its one k-point. The others are averaged in, and the mean is unsound if they are the majority.", "The learned potential treated Er as Y. DFT has Er with its 4f shell in the core, so the edges leave out any 4f levels.", "By our own rule, a cell is partly crystallised if its cations' strongest Bragg peak is over half a perfect crystal's. Glassy ones have 0.15 to 0.4 of it, and some lie between.", "The hybrid's gaps of these glasses can miss those of real films by about 2 eV either way. Silica's is 9.9 eV against a measured 8.9 (Afanas'ev and Stesmans, 2000)."], "this_stack": {"electron_barrier_ev": 2.821, "hole_barrier_ev": 2.078, "r2scan_gap_at_one_k_point_ev": 1.741}, "mean_of_all_stacks": {"electron_barrier_ev": 2.725, "hole_barrier_ev": 2.181, "percent_with_a_gap": 100.0}, "partly_crystallised": false, "strongest_bragg_peak_of_the_cations": 0.238, "mean_atom_of_the_channel_faces": {"bonds_to_insulator_anions": 2.375, "bonds_to_insulator_cations": 0.25, "bonds_along_the_face": 0.0, "share_with_under_four_bonds": 0.0}, "largest_force_left_ev_angstrom": 0.059, "quench_ps": 13.8, "structure_from_learned_potential": {"lattice_angstrom": [[11.81, 0.0, 0.0], [0.0, 11.81, 0.0], [0.0, 0.0, 32.306]], "sites_fractional": [["In", 0.0246, 0.9678, 0.4782], ["In", 0.234, 0.2379, 0.4592], ["In", 0.9704, 0.511, 0.4423], ["In", 0.2604, 0.7685, 0.4639], ["In", 0.4757, 0.978, 0.4554], ["In", 0.7657, 0.2625, 0.46], ["In", 0.5373, 0.54, 0.4615], ["In", 0.7708, 0.7758, 0.4646], ["P", 0.126, 0.3821, 0.4129], ["P", 0.3668, 0.1237, 0.4107], ["P", 0.1283, 0.8771, 0.414], ["P", 0.3811, 0.6321, 0.4155], ["P", 0.6259, 0.381, 0.4156], ["P", 0.8848, 0.115, 0.4206], ["P", 0.6306, 0.88, 0.4158], ["P", 0.8589, 0.6508, 0.4048], ["In", 0.9968, 0.2452, 0.369], ["In", 0.2462, 0.9987, 0.3647], ["In", 0.0074, 0.7582, 0.3645], ["In", 0.2569, 0.5045, 0.3672], ["In", 0.5, 0.2528, 0.3675], ["In", 0.7572, 0.0087, 0.3685], ["In", 0.5035, 0.7519, 0.3667], ["In", 0.7453, 0.4988, 0.3647], ["P", 0.125, 0.125, 0.3199], ["P", 0.375, 0.375, 0.3199], ["P", 0.125, 0.625, 0.3199], ["P", 0.375, 0.875, 0.3199], ["P", 0.625, 0.125, 0.3199], ["P", 0.875, 0.375, 0.3199], ["P", 0.625, 0.625, 0.3199], ["P", 0.875, 0.875, 0.3199], ["In", 0.0, 0.0, 0.2742], ["In", 0.25, 0.25, 0.2742], ["In", 0.0, 0.5, 0.2742], ["In", 0.25, 0.75, 0.2742], ["In", 0.5, 0.0, 0.2742], ["In", 0.75, 0.25, 0.2742], ["In", 0.5, 0.5, 0.2742], ["In", 0.75, 0.75, 0.2742], ["P", 0.125, 0.375, 0.2285], ["P", 0.375, 0.125, 0.2285], ["P", 0.125, 0.875, 0.2285], ["P", 0.375, 0.625, 0.2285], ["P", 0.625, 0.375, 0.2285], ["P", 0.875, 0.125, 0.2285], ["P", 0.625, 0.875, 0.2285], ["P", 0.875, 0.625, 0.2285], ["In", 0.0, 0.25, 0.1828], ["In", 0.25, 0.0, 0.1828], ["In", 0.0, 0.75, 0.1828], ["In", 0.25, 0.5, 0.1828], ["In", 0.5, 0.25, 0.1828], ["In", 0.75, 0.0, 0.1828], ["In", 0.5, 0.75, 0.1828], ["In", 0.75, 0.5, 0.1828], ["P", 0.125, 0.125, 0.1371], ["P", 0.375, 0.375, 0.1371], ["P", 0.125, 0.625, 0.1371], ["P", 0.375, 0.875, 0.1371], ["P", 0.625, 0.125, 0.1371], ["P", 0.875, 0.375, 0.1371], ["P", 0.625, 0.625, 0.1371], ["P", 0.875, 0.875, 0.1371], ["In", 0.0043, 0.9993, 0.0905], ["In", 0.2489, 0.2524, 0.09], ["In", 0.9932, 0.508, 0.0896], ["In", 0.2475, 0.752, 0.0923], ["In", 0.5031, 0.9987, 0.0931], ["In", 0.7462, 0.2518, 0.0905], ["In", 0.5038, 0.4954, 0.0904], ["In", 0.7654, 0.7327, 0.0921], ["P", 0.1221, 0.3822, 0.044], ["P", 0.375, 0.1176, 0.0476], ["P", 0.1265, 0.8704, 0.043], ["P", 0.3714, 0.6235, 0.047], ["P", 0.6153, 0.364, 0.0414], ["P", 0.8722, 0.1224, 0.0445], ["P", 0.6316, 0.8626, 0.0539], ["P", 0.8648, 0.6111, 0.038], ["In", 0.9672, 0.2799, 0.0032], ["In", 0.2708, 0.9794, 0.0004], ["In", 0.0026, 0.7381, 0.9975], ["In", 0.2304, 0.5248, 0.9995], ["In", 0.4962, 0.2164, 0.9938], ["In", 0.7817, 0.9503, 0.0092], ["In", 0.4907, 0.7616, 0.0082], ["In", 0.7009, 0.4492, 0.9749], ["O", 0.6786, 0.6262, 0.4871], ["O", 0.5348, 0.8084, 0.8721], ["O", 0.2183, 0.1688, 0.8747], ["Hf", 0.9442, 0.3661, 0.9063], ["O", 0.3151, 0.3901, 0.8653], ["O", 0.6908, 0.3822, 0.6906], ["O", 0.3989, 0.4132, 0.7806], ["O", 0.1181, 0.89, 0.7001], ["Hf", 0.9582, 0.4283, 0.5327], ["O", 0.1269, 0.1336, 0.496], ["O", 0.931, 0.5863, 0.5056], ["O", 0.5434, 0.7398, 0.9473], ["O", 0.0328, 0.5366, 0.5781], ["O", 0.2761, 0.9056, 0.6172], ["Hf", 0.3446, 0.6639, 0.7329], ["O", 0.7144, 0.9693, 0.6179], ["Er", 0.5716, 0.4188, 0.7419], ["Hf", 0.0438, 0.1544, 0.5498], ["O", 0.6694, 0.1796, 0.8407], ["Er", 0.6714, 0.1714, 0.9061], ["O", 0.7264, 0.5634, 0.7366], ["O", 0.6849, 0.2334, 0.7599], ["Hf", 0.3464, 0.1184, 0.911], ["Hf", 0.1086, 0.9132, 0.6336], ["Hf", 0.7511, 0.221, 0.6878], ["O", 0.7982, 0.2241, 0.6313], ["O", 0.2165, 0.0545, 0.9468], ["O", 0.8759, 0.7104, 0.5793], ["Hf", 0.7632, 0.6199, 0.5435], ["O", 0.4492, 0.3026, 0.7051], ["O", 0.2866, 0.5058, 0.7196], ["O", 0.8606, 0.5356, 0.649], ["O", 0.4374, 0.7129, 0.6015], ["O", 0.0221, 0.9221, 0.7877], ["Hf", 0.8297, 0.9298, 0.9121], ["Hf", 0.1668, 0.4251, 0.6004], ["O", 0.8469, 0.0938, 0.9181], ["Hf", 0.4761, 0.3081, 0.6364], ["O", 0.1338, 0.3609, 0.7151], ["O", 0.299, 0.333, 0.6286], ["Hf", 0.4712, 0.8929, 0.7568], ["O", 0.6907, 0.9318, 0.9557], ["Hf", 0.7154, 0.4954, 0.863], ["O", 0.3603, 0.681, 0.88], ["O", 0.1, 0.4372, 0.8929], ["O", 0.919, 0.827, 0.4984], ["O", 0.4643, 0.1996, 0.7925], ["O", 0.3475, 0.3462, 0.4922], ["O", 0.5199, 0.4729, 0.8782], ["O", 0.6275, 0.7963, 0.7735], ["O", 0.1616, 0.8688, 0.5125], ["Hf", 0.1186, 0.5398, 0.71], ["O", 0.4019, 0.8423, 0.4953], ["O", 0.777, 0.3301, 0.8803], ["O", 0.8995, 0.3771, 0.4758], ["Hf", 0.0229, 0.3046, 0.7578], ["O", 0.5791, 0.3249, 0.9476], ["O", 0.498, 0.3781, 0.576], ["O", 0.3905, 0.9614, 0.8905], ["O", 0.916, 0.2669, 0.5491], ["Hf", 0.802, 0.9212, 0.6733], ["O", 0.1876, 0.6263, 0.4962], ["O", 0.0077, 0.2486, 0.8668], ["O", 0.2958, 0.5165, 0.5757], ["Hf", 0.0273, 0.7819, 0.74], ["Hf", 0.6324, 0.6981, 0.7247], ["O", 0.5627, 0.0303, 0.7367], ["O", 0.1944, 0.8492, 0.8478], ["O", 0.0554, 0.417, 0.8095], ["Hf", 0.283, 0.4944, 0.5144], ["Hf", 0.4639, 0.3377, 0.8294], ["O", 0.1247, 0.0377, 0.5859], ["O", 0.8851, 0.5228, 0.8784], ["O", 0.7093, 0.7847, 0.6803], ["Er", 0.3061, 0.9743, 0.5458], ["O", 0.4337, 0.0697, 0.5054], ["Hf", 0.6762, 0.8487, 0.8334], ["Hf", 0.9816, 0.6355, 0.6273], ["O", 0.2916, 0.7164, 0.6781], ["O", 0.4411, 0.5723, 0.5175], ["O", 0.6191, 0.6144, 0.5734], ["Hf", 0.3576, 0.8296, 0.8485], ["Hf", 0.2372, 0.1676, 0.6187], ["Er", 0.5251, 0.7722, 0.5429], ["O", 0.8892, 0.8788, 0.7263], ["O", 0.5903, 0.169, 0.6693], ["O", 0.8221, 0.4567, 0.809], ["O", 0.1274, 0.64, 0.9653], ["O", 0.4806, 0.9616, 0.6649], ["O", 0.329, 0.5041, 0.9458], ["Hf", 0.7715, 0.2896, 0.8112], ["Hf", 0.2955, 0.3367, 0.7392], ["Hf", 0.535, 0.6467, 0.8956], ["O", 0.9022, 0.1979, 0.792], ["Hf", 0.025, 0.8243, 0.8424], ["O", 0.1526, 0.0723, 0.662], ["O", 0.5189, 0.0887, 0.9429], ["Er", 0.1945, 0.5942, 0.902], ["Hf", 0.4718, 0.5411, 0.5916], ["Hf", 0.8351, 0.4735, 0.7035], ["Hf", 0.8943, 0.0292, 0.7643], ["Hf", 0.4195, 0.3788, 0.9194], ["O", 0.5013, 0.5869, 0.7364], ["Er", 0.0519, 0.7168, 0.5339], ["O", 0.0308, 0.2537, 0.9463], ["O", 0.1127, 0.5208, 0.6483], ["O", 0.1676, 0.6732, 0.7489], ["O", 0.1032, 0.265, 0.599], ["O", 0.514, 0.9545, 0.8136], ["Hf", 0.3932, 0.8172, 0.6466], ["Hf", 0.9638, 0.554, 0.8219], ["Hf", 0.4433, 0.1144, 0.7022], ["O", 0.8994, 0.8646, 0.9692], ["Hf", 0.1758, 0.044, 0.7213], ["O", 0.889, 0.3093, 0.7157], ["Hf", 0.5362, 0.9155, 0.9271], ["O", 0.1944, 0.2739, 0.7874], ["O", 0.3385, 0.9804, 0.7343], ["O", 0.2833, 0.1766, 0.7156], ["O", 0.6614, 0.2475, 0.5112], ["O", 0.9305, 0.9107, 0.6336], ["Hf", 0.5992, 0.0996, 0.7924], ["O", 0.085, 0.7649, 0.6021], ["O", 0.4913, 0.4768, 0.6467], ["O", 0.1369, 0.3996, 0.5328], ["O", 0.0617, 0.6619, 0.8604], ["O", 0.6201, 0.3999, 0.8137], ["O", 0.959, 0.7072, 0.7924], ["O", 0.8599, 0.3813, 0.9643], ["O", 0.6741, 0.5516, 0.9242], ["O", 0.9994, 0.9317, 0.8905], ["O", 0.3533, 0.2535, 0.9543], ["O", 0.4832, 0.9316, 0.5776], ["O", 0.3968, 0.1441, 0.6418], ["Er", 0.4741, 0.2337, 0.5296], ["O", 0.0425, 0.1254, 0.7426], ["O", 0.832, 0.8275, 0.8584], ["O", 0.7531, 0.9887, 0.7971], ["Er", 0.7387, 0.2854, 0.5732], ["O", 0.6693, 0.9702, 0.8821], ["O", 0.0069, 0.6792, 0.6898], ["Er", 0.0588, 0.1049, 0.9085], ["O", 0.4616, 0.2334, 0.8816], ["O", 0.3121, 0.1537, 0.5645], ["Hf", 0.162, 0.3176, 0.8484], ["O", 0.8076, 0.066, 0.7089], ["O", 0.3719, 0.7746, 0.7869], ["O", 0.4156, 0.8982, 0.9777], ["O", 0.7052, 0.8089, 0.5322], ["Er", 0.8367, 0.8993, 0.5678], ["O", 0.8009, 0.46, 0.5585], ["O", 0.6605, 0.6543, 0.8502], ["O", 0.9354, 0.0316, 0.5357], ["O", 0.9767, 0.495, 0.7422], ["O", 0.4758, 0.7798, 0.7089], ["Hf", 0.5593, 0.0379, 0.6172], ["O", 0.5701, 0.1896, 0.5897]]}, "structure_after_r2scan": {"lattice_angstrom": [[11.81, 0.0, 0.0], [0.0, 11.81, 0.0], [0.0, 0.0, 32.306]], "sites_fractional": [["In", 0.0263, 0.9556, 0.479], ["In", 0.2311, 0.2243, 0.4595], ["In", 0.9746, 0.5088, 0.4428], ["In", 0.2583, 0.7597, 0.4641], ["In", 0.4726, 0.9691, 0.4553], ["In", 0.762, 0.2605, 0.4575], ["In", 0.5369, 0.5294, 0.46], ["In", 0.769, 0.7695, 0.4641], ["P", 0.1284, 0.378, 0.4135], ["P", 0.3667, 0.1181, 0.4102], ["P", 0.1288, 0.8731, 0.4139], ["P", 0.3824, 0.6289, 0.4151], ["P", 0.6254, 0.3786, 0.4126], ["P", 0.8844, 0.1118, 0.4205], ["P", 0.6316, 0.878, 0.4157], ["P", 0.8612, 0.6469, 0.4047], ["In", 0.9959, 0.2438, 0.3696], ["In", 0.2444, 0.9964, 0.3646], ["In", 0.0067, 0.7568, 0.3645], ["In", 0.2566, 0.5028, 0.3674], ["In", 0.4978, 0.25, 0.3671], ["In", 0.7572, 0.0083, 0.3685], ["In", 0.5038, 0.7513, 0.367], ["In", 0.7465, 0.4992, 0.3644], ["P", 0.125, 0.125, 0.3199], ["P", 0.375, 0.375, 0.3199], ["P", 0.125, 0.625, 0.3199], ["P", 0.375, 0.875, 0.3199], ["P", 0.625, 0.125, 0.3199], ["P", 0.875, 0.375, 0.3199], ["P", 0.625, 0.625, 0.3199], ["P", 0.875, 0.875, 0.3199], ["In", 0.0, 0.0, 0.2742], ["In", 0.25, 0.25, 0.2742], ["In", 0.0, 0.5, 0.2742], ["In", 0.25, 0.75, 0.2742], ["In", 0.5, 0.0, 0.2742], ["In", 0.75, 0.25, 0.2742], ["In", 0.5, 0.5, 0.2742], ["In", 0.75, 0.75, 0.2742], ["P", 0.125, 0.375, 0.2285], ["P", 0.375, 0.125, 0.2285], ["P", 0.125, 0.875, 0.2285], ["P", 0.375, 0.625, 0.2285], ["P", 0.625, 0.375, 0.2285], ["P", 0.875, 0.125, 0.2285], ["P", 0.625, 0.875, 0.2285], ["P", 0.875, 0.625, 0.2285], ["In", 0.0, 0.25, 0.1828], ["In", 0.25, 0.0, 0.1828], ["In", 0.0, 0.75, 0.1828], ["In", 0.25, 0.5, 0.1828], ["In", 0.5, 0.25, 0.1828], ["In", 0.75, 0.0, 0.1828], ["In", 0.5, 0.75, 0.1828], ["In", 0.75, 0.5, 0.1828], ["P", 0.125, 0.125, 0.1371], ["P", 0.375, 0.375, 0.1371], ["P", 0.125, 0.625, 0.1371], ["P", 0.375, 0.875, 0.1371], ["P", 0.625, 0.125, 0.1371], ["P", 0.875, 0.375, 0.1371], ["P", 0.625, 0.625, 0.1371], ["P", 0.875, 0.875, 0.1371], ["In", 0.0043, 0.9981, 0.0899], ["In", 0.2496, 0.2516, 0.0899], ["In", 0.9931, 0.5077, 0.0891], ["In", 0.2469, 0.7524, 0.0918], ["In", 0.5022, 0.9991, 0.0927], ["In", 0.7473, 0.2506, 0.0898], ["In", 0.504, 0.4948, 0.0903], ["In", 0.7649, 0.733, 0.0913], ["P", 0.1226, 0.3816, 0.0435], ["P", 0.3709, 0.1139, 0.0465], ["P", 0.1224, 0.8662, 0.0413], ["P", 0.3726, 0.6246, 0.0465], ["P", 0.6109, 0.3595, 0.041], ["P", 0.8734, 0.1208, 0.0428], ["P", 0.6313, 0.864, 0.0528], ["P", 0.8619, 0.6079, 0.0371], ["In", 0.9686, 0.28, 0.0019], ["In", 0.2647, 0.9779, 0.9985], ["In", 0.9992, 0.7323, 0.9947], ["In", 0.2295, 0.5276, 0.9997], ["In", 0.4924, 0.2089, 0.992], ["In", 0.7806, 0.9493, 0.0068], ["In", 0.4895, 0.7647, 0.007], ["In", 0.6936, 0.4427, 0.9742], ["O", 0.6776, 0.6177, 0.4846], ["O", 0.5306, 0.8054, 0.8704], ["O", 0.2088, 0.1668, 0.8734], ["Hf", 0.9315, 0.3615, 0.9055], ["O", 0.3001, 0.3931, 0.8657], ["O", 0.6737, 0.3656, 0.6857], ["O", 0.3944, 0.409, 0.7793], ["O", 0.1121, 0.8793, 0.699], ["Hf", 0.9501, 0.4145, 0.531], ["O", 0.1187, 0.123, 0.4953], ["O", 0.9282, 0.5765, 0.5045], ["O", 0.5375, 0.7399, 0.9457], ["O", 0.0275, 0.5247, 0.5761], ["O", 0.2711, 0.8856, 0.6134], ["Hf", 0.3422, 0.6504, 0.7303], ["O", 0.7106, 0.9461, 0.6172], ["Er", 0.5716, 0.4043, 0.743], ["Hf", 0.0357, 0.1421, 0.5492], ["O", 0.6681, 0.1694, 0.8401], ["Er", 0.6702, 0.1634, 0.905], ["O", 0.7196, 0.5419, 0.7348], ["O", 0.6794, 0.2311, 0.76], ["Hf", 0.3379, 0.1151, 0.909], ["Hf", 0.1063, 0.9008, 0.6324], ["Hf", 0.7441, 0.2057, 0.6827], ["O", 0.7902, 0.2118, 0.6266], ["O", 0.2076, 0.0511, 0.9445], ["O", 0.8737, 0.7007, 0.5768], ["Hf", 0.7615, 0.6096, 0.541], ["O", 0.4481, 0.2939, 0.706], ["O", 0.2818, 0.4923, 0.7177], ["O", 0.8512, 0.5282, 0.6447], ["O", 0.4319, 0.6956, 0.5965], ["O", 0.0162, 0.9126, 0.7851], ["Hf", 0.8276, 0.9273, 0.9099], ["Hf", 0.161, 0.4157, 0.598], ["O", 0.8436, 0.093, 0.9169], ["Hf", 0.4639, 0.3173, 0.6426], ["O", 0.1322, 0.3467, 0.7127], ["O", 0.2903, 0.3269, 0.6291], ["Hf", 0.4702, 0.8814, 0.754], ["O", 0.6873, 0.934, 0.9537], ["Hf", 0.7077, 0.4917, 0.8631], ["O", 0.3529, 0.6797, 0.8777], ["O", 0.0777, 0.4474, 0.8822], ["O", 0.9207, 0.8147, 0.4977], ["O", 0.4597, 0.199, 0.7943], ["O", 0.3453, 0.33, 0.4921], ["O", 0.5093, 0.4702, 0.8766], ["O", 0.6252, 0.785, 0.7722], ["O", 0.1619, 0.857, 0.5129], ["Hf", 0.1138, 0.5269, 0.7076], ["O", 0.4021, 0.8311, 0.4954], ["O", 0.7691, 0.3228, 0.8813], ["O", 0.8983, 0.3713, 0.4729], ["Hf", 0.0117, 0.2973, 0.7527], ["O", 0.5738, 0.3188, 0.9459], ["O", 0.5222, 0.3539, 0.5819], ["O", 0.3861, 0.9597, 0.8882], ["O", 0.9056, 0.2535, 0.546], ["Hf", 0.7997, 0.9015, 0.6722], ["O", 0.1823, 0.6155, 0.4943], ["O", 0.9985, 0.2465, 0.8651], ["O", 0.2953, 0.4946, 0.5716], ["Hf", 0.0243, 0.7688, 0.7397], ["Hf", 0.6286, 0.682, 0.7244], ["O", 0.555, 0.0262, 0.7351], ["O", 0.1943, 0.8521, 0.8421], ["O", 0.0516, 0.414, 0.803], ["Hf", 0.275, 0.4783, 0.5108], ["Hf", 0.4555, 0.3417, 0.8295], ["O", 0.1197, 0.0275, 0.5858], ["O", 0.8717, 0.5222, 0.8831], ["O", 0.7082, 0.764, 0.6793], ["Er", 0.3046, 0.9606, 0.5463], ["O", 0.4238, 0.0594, 0.5045], ["Hf", 0.6733, 0.8453, 0.8315], ["Hf", 0.978, 0.6256, 0.6259], ["O", 0.2909, 0.7042, 0.6752], ["O", 0.4395, 0.5471, 0.5156], ["O", 0.6158, 0.6061, 0.5698], ["Hf", 0.3568, 0.8277, 0.8451], ["Hf", 0.2346, 0.1598, 0.6172], ["Er", 0.5249, 0.7659, 0.5423], ["O", 0.8843, 0.8641, 0.7256], ["O", 0.5856, 0.1508, 0.6644], ["O", 0.8259, 0.4489, 0.813], ["O", 0.1253, 0.6332, 0.9626], ["O", 0.4671, 0.951, 0.6617], ["O", 0.3249, 0.5007, 0.9454], ["Hf", 0.7691, 0.2831, 0.8121], ["Hf", 0.2904, 0.3245, 0.7393], ["Hf", 0.5267, 0.6444, 0.8945], ["O", 0.8952, 0.1919, 0.7882], ["Hf", 0.0262, 0.8227, 0.8415], ["O", 0.1616, 0.0562, 0.6606], ["O", 0.5147, 0.0873, 0.9398], ["Er", 0.1965, 0.5845, 0.9007], ["Hf", 0.4706, 0.527, 0.5853], ["Hf", 0.8229, 0.4574, 0.6976], ["Hf", 0.8888, 0.0194, 0.7612], ["Hf", 0.4142, 0.3733, 0.9196], ["O", 0.4984, 0.5712, 0.7343], ["Er", 0.0479, 0.7051, 0.533], ["O", 0.0308, 0.2577, 0.944], ["O", 0.1085, 0.5115, 0.6459], ["O", 0.1655, 0.6616, 0.7456], ["O", 0.0987, 0.2558, 0.5966], ["O", 0.5074, 0.9471, 0.8109], ["Hf", 0.3916, 0.8011, 0.6426], ["Hf", 0.9709, 0.5447, 0.8305], ["Hf", 0.4361, 0.0965, 0.6975], ["O", 0.8959, 0.8605, 0.9664], ["Hf", 0.1721, 0.0319, 0.7205], ["O", 0.879, 0.2937, 0.7095], ["Hf", 0.5319, 0.914, 0.925], ["O", 0.1886, 0.2628, 0.7863], ["O", 0.3348, 0.9664, 0.7319], ["O", 0.2815, 0.1652, 0.7141], ["O", 0.6491, 0.2557, 0.5059], ["O", 0.9279, 0.8941, 0.6323], ["Hf", 0.5912, 0.098, 0.791], ["O", 0.0809, 0.753, 0.5995], ["O", 0.4653, 0.4835, 0.6438], ["O", 0.1307, 0.3885, 0.5297], ["O", 0.0631, 0.6676, 0.8653], ["O", 0.617, 0.394, 0.8137], ["O", 0.9681, 0.6903, 0.7944], ["O", 0.8537, 0.3753, 0.964], ["O", 0.6603, 0.5456, 0.9241], ["O", 0.9956, 0.9359, 0.8874], ["O", 0.347, 0.2479, 0.9535], ["O", 0.4772, 0.9145, 0.5772], ["O", 0.398, 0.1445, 0.6371], ["Er", 0.4722, 0.2177, 0.5297], ["O", 0.0347, 0.115, 0.738], ["O", 0.8284, 0.8235, 0.8568], ["O", 0.7469, 0.9821, 0.7945], ["Er", 0.7241, 0.275, 0.5695], ["O", 0.6664, 0.9672, 0.8802], ["O", 0.0027, 0.6694, 0.6882], ["Er", 0.0535, 0.106, 0.907], ["O", 0.4474, 0.234, 0.88], ["O", 0.3064, 0.1409, 0.5629], ["Hf", 0.152, 0.3142, 0.845], ["O", 0.8007, 0.0511, 0.7054], ["O", 0.3708, 0.7646, 0.7842], ["O", 0.4114, 0.8989, 0.9759], ["O", 0.7036, 0.8009, 0.5303], ["Er", 0.8338, 0.8855, 0.5677], ["O", 0.7932, 0.4487, 0.5552], ["O", 0.6536, 0.6482, 0.8495], ["O", 0.9309, 0.0164, 0.5359], ["O", 0.9668, 0.4744, 0.7329], ["O", 0.4773, 0.7669, 0.7062], ["Hf", 0.5618, 0.026, 0.6144], ["O", 0.59, 0.1421, 0.5735]]}, "definitions": "The barrier for holes is the channel's valence edge less the insulator's, and that for electrons is the insulator's conduction edge less the channel's. By our own rule, the glass's valence edge passes over one filled level for every 20 anions, which in oxides usually puts it 0.2 to 0.7 eV under the highest, and with nitrogen can put it further. Its conduction edge passes over up to as many empty levels that are spread over fewer than ten atoms.", "run_times": ["r²SCAN and HSE06 on the channel's crystal in our DFT code (8 atoms): 28 s on 16 vCPUs (AMD EPYC).", "melt, quench and vibrations of the glass with PET-MAD, 6 runs (87 atoms): 873 to 2,507 s each on 4 vCPUs (AMD EPYC, Intel Xeon).", "r²SCAN relaxation of the glass in our DFT code, 6 runs (87 atoms): 126 to 917 s each on 16 vCPUs (AMD EPYC, Intel Xeon).", "levels of the glass in our DFT code, once with HSE06 and twice with dielectric-dependent PBE0, 6 runs (87 atoms): 383 to 683 s each on 16 vCPUs (Intel Xeon).", "melt and quench of the insulator on the channel with PET-MAD, 10 runs (245 atoms): 851 to 1,421 s each on 16 vCPUs (AMD EPYC).", "r²SCAN relaxation of the stack in our DFT code, 10 runs (245 atoms): 299 to 832 s each on 16 vCPUs (AMD EPYC, Intel Xeon)."]}